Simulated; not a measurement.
{"material": "ZrOs on AlP(001)", "family": "metallic compounds on III–V and II–VI semiconductors", "design": {"semiconductor": "AlP", "face": "(001)", "contact": "ZrOs"}, "name": "ZrOs on AlP(001)", "semiconductor": "AlP", "semiconductor_face": "(001)", "contact": "ZrOs", "contact_structure": "relaxed from COD 1523503", "contact_space_group": "Pm-3m", "spin": "none, so any magnetic order is left out", "terminating_element": null, "segregated_element": null, "method": "Periodic cells of alternating semiconductor and contact, each with two interfaces and its own orientation of the contact, which takes the strain. The learned potential PET-MAD chose each cell's endings and arrangement. Our DFT code then relaxed all but the semiconductor's middle in r²SCAN (PAW, 480 eV). A barrier joins r²SCAN's Fermi level to the bulk's HSE06 band edges through the electrostatic potential in that middle, with spin–orbit coupling in the valence edge. It and the interface energy are means of the cell's two interfaces. The interface energy is against the bulk semiconductor and the strained contact, whose strain energy is the learned potential's, at the chemical potentials given, and against the pure element for any added atoms. A relaxation has settled once its forces are under 0.12 eV/Å and the next step promises under 0.03 eV, or once they are under 0.35 eV/Å and two steps have gained under 0.03 eV.", "check_against_measurements": {"summary": "This method failed its comparison with measurements on such contacts. Against 47 published barriers of cleanly laid contacts on III–V crystals, nearly all pure metals and two on an antimony-covered face, it was 0.30 eV off (root mean square), and 0.19 eV too low on average. The difference between two contacts on one crystal was 0.22 eV off, which is worse than the 0.17 eV of predicting none, though the difference between two semiconductors under one metal did beat that. These compounds, the ordered alloys and interface energies are unchecked. So these values are this method's, and aren't known to be a real contact's.", "properties": {}}, "notes": ["every interface is clean and at 0 K; the search lets the outer 3 to 4 Å of each crystal mix, which for a reactive metal can take up most or all of the contact, as that may be only 11 Å thick", "the search is short and can miss the lowest arrangement, and the barriers have no image lowering or band bending", "the k-mesh is shifted to leave out the zone's centre, so states at a band's very edge aren't sampled; a negative barrier means that the Fermi level lies in the band, and its size is rough", "VASP supplied the band edges' small steps from the k-mesh to the true extrema, and the spin–orbit shift"], "caution": "Some of these results are doubtful; see the notes after them.", "electron_barrier_eV": 0.5, "hole_barrier_eV": 1.76, "hse06_band_gap_eV": 2.26, "interface_energy_J_per_m2": 0.78, "values_are": "means over the cells", "cells_without_a_result": 0, "barrier_standard_error_eV": 0.07, "barrier_standard_error_is": "from the 0.14 eV by which such a contact's cells usually scatter", "chemical_potentials_against_the_elements_eV": {"Al": -0.75, "P": -0.75, "Zr": -0.63, "Os": -0.63}, "cells": [{"contact_face": "(111)", "contact_strains_percent": [0.3, -3.5], "area_angstrom2": 89.8, "formula": "Al48Os30P54Zr38", "electron_barrier_eV": 0.4, "hole_barrier_eV": 1.86, "interface_energy_J_per_m2": 0.92, "k_mesh": [4, 2, 1], "largest_force_eV_per_angstrom": 0.099, "relaxation_settled": true, "thickest_mixed_layer_angstrom": 1.9, "contact_atoms": 68, "contact_atoms_over_3.6_angstrom_from_the_semiconductors": 38, "structure_from_the_learned_potential": {"lattice_angstrom": [[-7.738, 0.0, 0.0], [-3.869, -11.608, 0.0], [-1.285, -3.354, 36.52]], "species": ["Os", "Os", "Os", "Os", "Os", "Zr", "Zr", "Zr", "Zr", "Zr", "Os", "Os", "Os", "Os", "Os", "Zr", "Zr", "Zr", "Zr", "Zr", "P", "Zr", "P", "P", "P", "P", "P", "Al", "Al", "Al", "Al", "Al", "Al", "P", "P", "P", "P", "P", "P", "Al", "Al", "Al", "Al", "Al", "Al", "P", "P", "P", "P", "P", "P", "Al", "Al", "Al", "Al", "Al", "Al", "P", "P", "P", "P", "P", "P", "Al", "Al", "Al", "Al", "Al", "Al", "P", "P", "P", "P", "P", "P", "Al", "Al", "Al", "Al", "Al", "Al", "P", "P", "P", "P", "P", "P", "Al", "Al", "Al", "Al", "Al", "Al", "P", "P", "P", "P", "P", "P", "Al", "Al", "Al", "Al", "Al", "Al", "P", "P", "P", "P", "P", "P", "Al", "Al", "Al", "Al", "Al", "Al", "P", "P", "P", "P", "P", "Zr", "Zr", "Zr", "Zr", "Zr", "Zr", "Zr", "P", "Os", "Os", "Os", "Os", "Os", "Zr", "Zr", "Zr", "Zr", "Zr", "Os", "Os", "Os", "Os", "Os", "Zr", "Zr", "Zr", "Zr", "Zr", "Os", "Os", "Os", "Os", "Os", "Zr", "Zr", "Zr", "Zr", "Zr", "Os", "Os", "Os", "Os", "Os", "Zr", "Zr", "Zr", "Zr", "Zr"], "cartesian_positions_angstrom": [[-5.523, -1.655, -14.566], [-5.508, -10.993, -14.522], [-9.371, -8.584, -14.539], [-5.489, -6.326, -14.516], [-1.651, -3.949, -14.47], [-6.774, -3.96, -13.625], [-6.794, -8.68, -13.659], [-10.634, -10.957, -13.623], [-2.915, -6.276, -13.538], [-3.048, -1.643, -13.441], [-4.197, -8.756, -12.727], [-8.068, -6.215, -12.697], [-8.03, -1.674, -12.682], [-8.101, -10.759, -12.636], [-4.252, -4.081, -12.51], [-5.551, -6.722, -11.716], [-5.475, -11.094, -11.625], [-9.333, -8.364, -11.645], [-1.617, -3.889, -11.508], [-5.924, -0.34, -10.765], [-3.968, -2.273, -10.826], [-6.265, -3.578, -10.563], [-3.764, -5.522, -10.388], [-3.761, -9.534, -10.408], [-7.73, -10.013, -10.337], [-8.135, -1.736, -10.33], [-7.799, -5.858, -10.304], [-5.736, -9.684, -8.917], [-2.258, -1.942, -8.815], [-9.67, -5.808, -8.849], [-9.607, -9.656, -8.853], [-5.68, -5.858, -8.855], [-4.844, -1.952, -8.584], [-5.832, -0.02, -7.586], [-5.856, -3.869, -7.601], [-5.808, -7.772, -7.531], [-5.779, -11.571, -7.506], [-9.689, -7.739, -7.502], [-1.907, -3.895, -7.498], [-7.743, -7.737, -6.129], [-7.741, -3.86, -6.134], [-3.884, -7.747, -6.12], [-3.87, -3.869, -6.174], [-3.86, 0.017, -6.167], [-0.0, -0.013, -6.146], [-7.738, -5.804, -4.788], [-7.738, -1.935, -4.788], [-3.869, -5.804, -4.788], [-3.869, -1.935, -4.788], [-7.738, -9.673, -4.788], [-3.869, -9.673, -4.788], [-5.804, -9.673, -3.42], [-5.804, -5.804, -3.42], [-9.673, -9.673, -3.42], [-1.935, -5.804, -3.42], [-1.935, -1.935, -3.42], [-5.804, -1.935, -3.42], [-5.804, -7.738, -2.052], [-5.804, -3.869, -2.052], [-9.673, -7.738, -2.052], [-1.935, -3.869, -2.052], [-1.935, 0.0, -2.052], [-5.804, 0.0, -2.052], [-3.869, -11.608, -0.684], [-3.869, -7.738, -0.684], [-7.738, -11.608, -0.684], [-7.738, -7.738, -0.684], [-7.738, -3.869, -0.684], [-3.869, -3.869, -0.684], [-3.869, -9.673, 0.684], [-3.869, -5.804, 0.684], [-7.738, -9.673, 0.684], [-7.738, -5.804, 0.684], [-7.738, -1.935, 0.684], [-3.869, -1.935, 0.684], [-5.804, -1.935, 2.052], [-9.673, -9.673, 2.052], [-1.935, -1.935, 2.052], [-5.804, -9.673, 2.052], [-5.804, -5.804, 2.052], [-1.935, -5.804, 2.052], [-9.673, -11.608, 3.42], [-9.673, -7.738, 3.42], [-5.804, -11.608, 3.42], [-5.804, -7.738, 3.42], [-5.804, -3.869, 3.42], [-1.935, -3.869, 3.42], [-3.869, -3.869, 4.788], [-7.738, -11.608, 4.788], [-7.738, -3.869, 4.788], [-3.869, -11.608, 4.788], [-3.869, -7.738, 4.788], [-7.738, -7.738, 4.788], [-3.834, -1.937, 6.178], [-7.676, -9.674, 6.218], [-7.79, -1.937, 6.158], [-3.913, -9.673, 6.134], [-3.92, -5.801, 6.158], [-7.701, -5.802, 6.18], [-9.713, -9.674, 7.422], [-5.824, -1.999, 7.428], [-1.954, -5.736, 7.427], [-5.796, -5.793, 7.616], [-1.93, -1.945, 7.616], [-5.724, -9.674, 7.65], [-9.674, -7.691, 8.717], [-5.816, -0.048, 8.723], [-5.861, -3.814, 8.939], [-1.995, -3.923, 8.94], [-5.66, -7.725, 9.096], [-1.801, -0.014, 9.099], [-7.798, -11.013, 9.944], [-7.786, -8.326, 9.941], [-7.804, -4.032, 10.321], [-3.937, -3.69, 10.326], [-3.553, -7.596, 10.394], [-7.439, -0.186, 10.396], [-3.628, -9.676, 11.852], [-4.432, -0.834, 11.954], [-8.302, -6.881, 11.952], [-8.315, -2.384, 11.949], [-4.456, -5.322, 11.966], [-5.793, -11.438, 12.144], [-5.789, -7.883, 12.137], [-8.678, -9.66, 12.255], [-6.883, -4.873, 13.117], [-3.003, -2.834, 13.119], [-2.854, -7.214, 13.225], [-6.719, -0.486, 13.232], [-6.695, -9.659, 13.928], [-4.23, -9.652, 14.224], [-4.105, -0.285, 14.298], [-7.974, -7.423, 14.295], [-8.097, -2.659, 14.3], [-4.228, -5.042, 14.307], [-5.469, -2.702, 15.226], [-9.338, -5.004, 15.228], [-1.582, -0.385, 15.274], [-5.454, -7.316, 15.271], [-9.337, -9.654, 15.282], [-2.882, -7.336, 16.163], [-6.747, -0.368, 16.161], [-2.907, -2.695, 16.157], [-6.779, -5.014, 16.157], [-6.729, -9.655, 16.253], [-8.062, -7.301, 17.203], [-4.198, -5.01, 17.176], [-8.06, -2.7, 17.175], [-4.187, -0.4, 17.197], [-4.15, -9.648, 17.208], [-9.362, -5.012, 18.114], [-5.488, -2.698, 18.108], [-1.603, -0.365, 18.114], [-9.328, -9.653, 18.123], [-5.48, -7.336, 18.128], [-6.758, -9.646, 19.136], [-2.916, -7.318, 19.105], [-6.776, -5.012, 19.109], [-2.908, -2.709, 19.088], [-6.766, -0.372, 19.082], [-8.071, -7.333, 20.073], [-4.214, -5.019, 20.07], [-8.072, -2.692, 20.055], [-4.192, -0.383, 20.052], [-4.192, -9.636, 20.075], [-1.598, -0.374, 20.985], [-9.363, -9.641, 20.99], [-5.473, -7.311, 21.072], [-9.406, -5.015, 21.013], [-5.488, -2.711, 21.008]]}, "structure_relaxed_in_r2scan": {"lattice_angstrom": [[-7.738, 0.0, 0.0], [-3.869, -11.608, 0.0], [-1.288, -3.366, 36.522]], "species": ["Os", "Os", "Os", "Os", "Os", "Zr", "Zr", "Zr", "Zr", "Zr", "Os", "Os", "Os", "Os", "Os", "Zr", "Zr", "Zr", "Zr", "Zr", "P", "Zr", "P", "P", "P", "P", "P", "Al", "Al", "Al", "Al", "Al", "Al", "P", "P", "P", "P", "P", "P", "Al", "Al", "Al", "Al", "Al", "Al", "P", "P", "P", "P", "P", "P", "Al", "Al", "Al", "Al", "Al", "Al", "P", "P", "P", "P", "P", "P", "Al", "Al", "Al", "Al", "Al", "Al", "P", "P", "P", "P", "P", "P", "Al", "Al", "Al", "Al", "Al", "Al", "P", "P", "P", "P", "P", "P", "Al", "Al", "Al", "Al", "Al", "Al", "P", "P", "P", "P", "P", "P", "Al", "Al", "Al", "Al", "Al", "Al", "P", "P", "P", "P", "P", "P", "Al", "Al", "Al", "Al", "Al", "Al", "P", "P", "P", "P", "P", "Zr", "Zr", "Zr", "Zr", "Zr", "Zr", "Zr", "P", "Os", "Os", "Os", "Os", "Os", "Zr", "Zr", "Zr", "Zr", "Zr", "Os", "Os", "Os", "Os", "Os", "Zr", "Zr", "Zr", "Zr", "Zr", "Os", "Os", "Os", "Os", "Os", "Zr", "Zr", "Zr", "Zr", "Zr", "Os", "Os", "Os", "Os", "Os", "Zr", "Zr", "Zr", "Zr", "Zr"], "cartesian_positions_angstrom": [[-5.479, -1.624, -14.614], [-5.46, -10.982, -14.549], [-9.313, -8.584, -14.587], [-5.452, -6.325, -14.562], [-1.582, -3.95, -14.507], [-6.711, -3.936, -13.608], [-6.74, -8.656, -13.663], [-10.595, -10.938, -13.613], [-2.863, -6.283, -13.588], [-3.031, -1.642, -13.443], [-4.143, -8.678, -12.737], [-8.004, -6.228, -12.732], [-8.004, -1.655, -12.703], [-8.044, -10.74, -12.693], [-4.184, -4.129, -12.576], [-5.457, -6.635, -11.733], [-5.449, -11.128, -11.65], [-9.259, -8.381, -11.658], [-1.558, -3.898, -11.518], [-5.774, -0.494, -10.855], [-3.893, -2.396, -10.874], [-6.235, -3.628, -10.473], [-3.853, -5.371, -10.272], [-3.77, -9.524, -10.462], [-7.75, -10.117, -10.348], [-8.088, -1.754, -10.342], [-7.854, -5.943, -10.374], [-5.71, -9.694, -8.938], [-2.301, -1.936, -8.837], [-9.706, -5.801, -8.867], [-9.652, -9.673, -8.885], [-5.764, -5.9, -8.828], [-4.849, -1.945, -8.488], [-5.853, 0.014, -7.564], [-5.874, -3.9, -7.581], [-5.82, -7.804, -7.521], [-5.766, -11.574, -7.519], [-9.692, -7.745, -7.528], [-1.905, -3.892, -7.513], [-7.764, -7.739, -6.141], [-7.76, -3.859, -6.143], [-3.875, -7.751, -6.138], [-3.864, -3.869, -6.203], [-3.861, 0.014, -6.199], [-0.012, -0.005, -6.153], [-7.738, -5.804, -4.788], [-7.738, -1.935, -4.788], [-3.869, -5.804, -4.788], [-3.869, -1.935, -4.788], [-7.738, -9.673, -4.788], [-3.869, -9.673, -4.788], [-5.804, -9.673, -3.42], [-5.804, -5.804, -3.42], [-9.673, -9.673, -3.42], [-1.935, -5.804, -3.42], [-1.935, -1.935, -3.42], [-5.804, -1.935, -3.42], [-5.804, -7.738, -2.052], [-5.804, -3.869, -2.052], [-9.673, -7.738, -2.052], [-1.935, -3.869, -2.052], [-1.935, 0.0, -2.052], [-5.804, 0.0, -2.052], [-3.869, -11.608, -0.684], [-3.869, -7.738, -0.684], [-7.738, -11.608, -0.684], [-7.738, -7.738, -0.684], [-7.738, -3.869, -0.684], [-3.869, -3.869, -0.684], [-3.869, -9.673, 0.684], [-3.869, -5.804, 0.684], [-7.738, -9.673, 0.684], [-7.738, -5.804, 0.684], [-7.738, -1.935, 0.684], [-3.869, -1.935, 0.684], [-5.804, -1.935, 2.052], [-9.673, -9.673, 2.052], [-1.935, -1.935, 2.052], [-5.804, -9.673, 2.052], [-5.804, -5.804, 2.052], [-1.935, -5.804, 2.052], [-9.673, -11.608, 3.42], [-9.673, -7.738, 3.42], [-5.804, -11.608, 3.42], [-5.804, -7.738, 3.42], [-5.804, -3.869, 3.42], [-1.935, -3.869, 3.42], [-3.869, -3.869, 4.788], [-7.738, -11.608, 4.788], [-7.738, -3.869, 4.788], [-3.869, -11.608, 4.788], [-3.869, -7.738, 4.788], [-7.738, -7.738, 4.788], [-3.829, -1.932, 6.167], [-7.713, -9.674, 6.21], [-7.792, -1.94, 6.156], [-3.942, -9.672, 6.131], [-3.919, -5.798, 6.156], [-7.696, -5.805, 6.17], [-9.754, -9.673, 7.448], [-5.818, -2.013, 7.434], [-1.947, -5.724, 7.438], [-5.798, -5.782, 7.634], [-1.934, -1.955, 7.632], [-5.764, -9.673, 7.656], [-9.711, -7.679, 8.732], [-5.867, -0.062, 8.728], [-5.804, -3.809, 8.943], [-1.941, -3.923, 8.944], [-5.695, -7.731, 9.088], [-1.843, -0.006, 9.088], [-7.853, -11.034, 9.949], [-7.825, -8.321, 9.954], [-7.741, -3.965, 10.337], [-3.873, -3.747, 10.346], [-3.602, -7.506, 10.39], [-7.497, -0.294, 10.383], [-3.63, -9.667, 11.862], [-4.454, -0.838, 11.96], [-8.313, -6.885, 11.963], [-8.298, -2.233, 11.883], [-4.426, -5.481, 11.888], [-5.84, -11.294, 12.056], [-5.826, -8.014, 12.064], [-8.723, -9.661, 12.233], [-6.788, -4.957, 13.082], [-2.913, -2.755, 13.085], [-2.857, -7.253, 13.242], [-6.739, -0.457, 13.236], [-6.696, -9.654, 13.913], [-4.155, -9.657, 14.241], [-4.08, -0.273, 14.3], [-7.948, -7.453, 14.307], [-8.054, -2.679, 14.25], [-4.186, -5.044, 14.254], [-5.424, -2.711, 15.156], [-9.296, -5.006, 15.163], [-1.549, -0.402, 15.218], [-5.417, -7.309, 15.227], [-9.331, -9.666, 15.257], [-2.845, -7.326, 16.158], [-6.715, -0.387, 16.151], [-2.858, -2.701, 16.14], [-6.73, -5.016, 16.141], [-6.698, -9.662, 16.253], [-8.021, -7.31, 17.172], [-4.152, -5.006, 17.143], [-8.012, -2.714, 17.133], [-4.147, -0.403, 17.164], [-4.12, -9.654, 17.181], [-9.314, -5.016, 18.082], [-5.44, -2.7, 18.07], [-1.564, -0.373, 18.083], [-9.291, -9.657, 18.106], [-5.436, -7.337, 18.099], [-6.715, -9.649, 19.106], [-2.872, -7.321, 19.083], [-6.737, -5.021, 19.072], [-2.866, -2.709, 19.059], [-6.73, -0.384, 19.057], [-8.023, -7.333, 20.044], [-4.168, -5.018, 20.042], [-8.029, -2.698, 20.012], [-4.149, -0.375, 20.018], [-4.146, -9.653, 20.037], [-1.56, -0.388, 20.961], [-9.314, -9.642, 20.958], [-5.427, -7.317, 21.042], [-9.358, -5.016, 20.997], [-5.444, -2.719, 20.968]]}}, {"contact_face": "(100)", "contact_strains_percent": [5.8, 5.8], "area_angstrom2": 59.9, "formula": "Al32Os20P37Zr26", "electron_barrier_eV": 0.53, "hole_barrier_eV": 1.73, "interface_energy_J_per_m2": 0.1, "rough_electron_barriers_at_the_semiconductors_upper_and_lower_faces_from_the_field_in_its_middle_eV": [0.3, 0.75], "k_mesh": [4, 4, 1], "largest_force_eV_per_angstrom": 0.093, "relaxation_settled": true, "thickest_mixed_layer_angstrom": 2.0, "contact_atoms": 46, "contact_atoms_over_3.6_angstrom_from_the_semiconductors": 26, "structure_from_the_learned_potential": {"lattice_angstrom": [[7.738, 0.0, 0.0], [0.0, 7.738, 0.0], [2.173, 3.848, 37.619]], "species": ["Zr", "Zr", "Zr", "Zr", "Zr", "Os", "Os", "Os", "Os", "Os", "Zr", "Zr", "Zr", "Zr", "Zr", "P", "P", "P", "P", "P", "Al", "Al", "Al", "Al", "P", "P", "P", "P", "Al", "Al", "Al", "Al", "P", "P", "P", "P", "Al", "Al", "Al", "Al", "P", "P", "P", "P", "Al", "Al", "Al", "Al", "P", "P", "P", "P", "Al", "Al", "Al", "Al", "P", "P", "P", "P", "Al", "Al", "Al", "Al", "P", "P", "P", "P", "Al", "Al", "Al", "Al", "P", "P", "P", "P", "Al", "Al", "Al", "Zr", "Al", "P", "P", "P", "P", "Zr", "Zr", "Zr", "Zr", "Zr", "Os", "Os", "Os", "Os", "Os", "Zr", "Zr", "Zr", "Zr", "Zr", "Os", "Os", "Os", "Os", "Os", "Zr", "Zr", "Zr", "Zr", "Zr", "Os", "Os", "Os", "Os", "Os"], "cartesian_positions_angstrom": [[6.195, 1.15, -14.886], [1.542, 2.718, -14.888], [3.096, 7.348, -14.886], [4.641, 4.258, -14.887], [7.737, 5.802, -14.831], [2.317, 5.086, -13.318], [5.417, 6.512, -13.318], [6.953, 3.47, -13.302], [0.78, 0.392, -13.303], [3.87, 1.931, -13.26], [6.184, 1.136, -11.724], [1.554, 2.728, -11.724], [4.66, 4.221, -11.674], [3.076, 7.38, -11.674], [0.0, 5.803, -11.474], [2.384, 5.009, -10.815], [5.35, 6.594, -10.815], [0.749, 0.447, -10.763], [6.988, 3.418, -10.764], [3.864, 1.932, -10.482], [5.738, 2.069, -8.934], [2.001, 1.804, -8.928], [6.398, 5.864, -8.791], [1.347, 5.742, -8.789], [5.869, 0.094, -7.554], [1.872, 3.777, -7.55], [1.992, 7.658, -7.527], [5.746, 3.952, -7.528], [3.808, 3.88, -6.155], [3.932, -0.01, -6.157], [-0.036, 3.846, -6.144], [0.036, 0.024, -6.145], [3.869, 5.804, -4.788], [3.869, 1.935, -4.788], [0.0, 5.804, -4.788], [0.0, 1.935, -4.788], [5.804, 1.935, -3.42], [5.804, 5.804, -3.42], [1.935, 1.935, -3.42], [1.935, 5.804, -3.42], [5.804, 3.869, -2.052], [5.804, 0.0, -2.052], [1.935, 3.869, -2.052], [1.935, 0.0, -2.052], [0.0, 0.0, -0.684], [0.0, 3.869, -0.684], [3.869, 0.0, -0.684], [3.869, 3.869, -0.684], [0.0, 1.935, 0.684], [0.0, 5.804, 0.684], [3.869, 1.935, 0.684], [3.869, 5.804, 0.684], [1.935, 5.804, 2.052], [1.935, 1.935, 2.052], [5.804, 5.804, 2.052], [5.804, 1.935, 2.052], [1.935, 0.0, 3.42], [1.935, 3.869, 3.42], [5.804, 0.0, 3.42], [5.804, 3.869, 3.42], [3.869, 3.869, 4.788], [3.869, 0.0, 4.788], [7.738, 3.869, 4.788], [7.738, 0.0, 4.788], [3.843, 5.807, 6.148], [3.823, 1.928, 6.178], [7.774, 5.8, 6.166], [7.771, 1.941, 6.192], [5.787, 1.948, 7.448], [5.8, 5.808, 7.427], [1.953, 5.794, 7.589], [1.938, 1.924, 7.644], [5.701, 7.666, 8.892], [5.805, 3.974, 8.921], [2.108, 3.872, 8.979], [1.796, 7.706, 8.993], [0.142, 4.357, 10.172], [3.709, 7.233, 10.306], [7.638, 7.063, 10.452], [5.871, 1.937, 10.469], [3.91, 4.438, 10.611], [7.653, 2.779, 12.111], [4.403, 1.034, 12.302], [1.458, 7.387, 12.394], [6.026, 5.773, 12.392], [3.683, 6.369, 13.13], [6.836, 0.399, 13.145], [0.605, 5.071, 13.18], [2.171, 2.023, 13.229], [5.234, 3.448, 13.223], [2.923, 4.235, 14.78], [7.586, 2.728, 14.784], [4.473, 1.098, 14.811], [1.4, 7.374, 14.861], [6.072, 5.792, 14.89], [3.72, 6.56, 16.388], [6.811, 0.374, 16.394], [5.268, 3.466, 16.409], [0.621, 5.025, 16.413], [2.171, 1.921, 16.415], [2.948, 4.236, 17.979], [7.586, 2.691, 17.967], [4.492, 1.137, 17.97], [1.4, 7.34, 17.98], [6.043, 5.787, 17.993], [0.625, 5.011, 19.578], [5.268, 3.463, 19.573], [2.173, 1.912, 19.586], [6.817, 0.366, 19.569], [3.722, 6.561, 19.571], [2.944, 4.232, 21.176], [7.591, 2.68, 21.172], [4.491, 1.143, 21.173], [1.401, 7.332, 21.178], [6.043, 5.781, 21.184]]}, "structure_relaxed_in_r2scan": {"lattice_angstrom": [[7.738, 0.0, 0.0], [0.0, 7.738, 0.0], [2.16, 3.851, 37.618]], "species": ["Zr", "Zr", "Zr", "Zr", "Zr", "Os", "Os", "Os", "Os", "Os", "Zr", "Zr", "Zr", "Zr", "Zr", "P", "P", "P", "P", "P", "Al", "Al", "Al", "Al", "P", "P", "P", "P", "Al", "Al", "Al", "Al", "P", "P", "P", "P", "Al", "Al", "Al", "Al", "P", "P", "P", "P", "Al", "Al", "Al", "Al", "P", "P", "P", "P", "Al", "Al", "Al", "Al", "P", "P", "P", "P", "Al", "Al", "Al", "Al", "P", "P", "P", "P", "Al", "Al", "Al", "Al", "P", "P", "P", "P", "Al", "Al", "Al", "Zr", "Al", "P", "P", "P", "P", "Zr", "Zr", "Zr", "Zr", "Zr", "Os", "Os", "Os", "Os", "Os", "Zr", "Zr", "Zr", "Zr", "Zr", "Os", "Os", "Os", "Os", "Os", "Zr", "Zr", "Zr", "Zr", "Zr", "Os", "Os", "Os", "Os", "Os"], "cartesian_positions_angstrom": [[6.198, 1.139, -14.836], [1.539, 2.707, -14.833], [3.096, 7.339, -14.894], [4.642, 4.243, -14.899], [7.738, 5.79, -14.835], [2.318, 5.072, -13.369], [5.419, 6.509, -13.372], [6.931, 3.512, -13.376], [0.807, 0.332, -13.38], [3.87, 1.921, -13.326], [6.197, 1.141, -11.689], [1.542, 2.703, -11.685], [4.659, 4.21, -11.677], [3.08, 7.373, -11.675], [0.001, 5.791, -11.518], [2.371, 4.998, -10.834], [5.369, 6.583, -10.838], [0.758, 0.413, -10.813], [6.981, 3.431, -10.807], [3.87, 1.922, -10.526], [5.802, 1.88, -8.976], [1.933, 1.989, -8.973], [6.377, 5.78, -8.82], [1.364, 5.823, -8.821], [5.837, -0.015, -7.514], [1.903, 3.882, -7.51], [1.97, 7.769, -7.584], [5.768, 3.834, -7.583], [3.85, 3.882, -6.167], [3.889, -0.014, -6.169], [-0.03, 3.846, -6.158], [0.031, 0.022, -6.159], [3.869, 5.804, -4.788], [3.869, 1.935, -4.788], [0.0, 5.804, -4.788], [0.0, 1.935, -4.788], [5.804, 1.935, -3.42], [5.804, 5.804, -3.42], [1.935, 1.935, -3.42], [1.935, 5.804, -3.42], [5.804, 3.869, -2.052], [5.804, 0.0, -2.052], [1.935, 3.869, -2.052], [1.935, 0.0, -2.052], [0.0, 0.0, -0.684], [0.0, 3.869, -0.684], [3.869, 0.0, -0.684], [3.869, 3.869, -0.684], [0.0, 1.935, 0.684], [0.0, 5.804, 0.684], [3.869, 1.935, 0.684], [3.869, 5.804, 0.684], [1.935, 5.804, 2.052], [1.935, 1.935, 2.052], [5.804, 5.804, 2.052], [5.804, 1.935, 2.052], [1.935, 0.0, 3.42], [1.935, 3.869, 3.42], [5.804, 0.0, 3.42], [5.804, 3.869, 3.42], [3.869, 3.869, 4.788], [3.869, 0.0, 4.788], [7.738, 3.869, 4.788], [7.738, 0.0, 4.788], [3.847, 5.805, 6.151], [3.817, 1.932, 6.17], [7.791, 5.805, 6.161], [7.78, 1.941, 6.192], [5.787, 1.946, 7.433], [5.817, 5.809, 7.423], [1.962, 5.802, 7.612], [1.944, 1.932, 7.67], [5.721, 7.683, 8.855], [5.818, 3.956, 8.878], [2.124, 3.884, 9.017], [1.808, 7.716, 9.029], [0.121, 4.321, 10.178], [3.756, 7.262, 10.296], [7.638, 7.056, 10.509], [5.881, 1.924, 10.5], [3.984, 4.453, 10.616], [7.668, 2.751, 12.111], [4.342, 1.03, 12.275], [1.415, 7.354, 12.464], [6.008, 5.754, 12.508], [3.675, 6.375, 13.14], [6.796, 0.411, 13.129], [0.597, 5.039, 13.135], [2.116, 1.967, 13.242], [5.197, 3.4, 13.187], [2.902, 4.204, 14.802], [7.574, 2.712, 14.826], [4.445, 1.076, 14.849], [1.382, 7.34, 14.922], [6.042, 5.767, 14.952], [3.7, 6.524, 16.4], [6.788, 0.356, 16.367], [5.25, 3.45, 16.387], [0.611, 5.006, 16.412], [2.157, 1.892, 16.442], [2.939, 4.22, 17.982], [7.569, 2.682, 17.972], [4.468, 1.123, 17.977], [1.376, 7.323, 18.002], [6.032, 5.77, 18.015], [0.609, 5.005, 19.6], [5.251, 3.456, 19.564], [2.155, 1.899, 19.602], [6.802, 0.349, 19.554], [3.704, 6.546, 19.597], [2.938, 4.227, 21.14], [7.573, 2.672, 21.137], [4.48, 1.133, 21.139], [1.382, 7.321, 21.147], [6.03, 5.773, 21.165]]}}, {"contact_face": "(110)", "contact_strains_percent": [2.4, -3.5], "area_angstrom2": 89.8, "formula": "Al48Os33P54Zr37", "electron_barrier_eV": 0.6, "hole_barrier_eV": 1.66, "interface_energy_J_per_m2": 1.04, "k_mesh": [6, 2, 1], "largest_force_eV_per_angstrom": 0.099, "relaxation_settled": true, "thickest_mixed_layer_angstrom": 0.4, "contact_atoms": 70, "contact_atoms_over_3.6_angstrom_from_the_semiconductors": 46, "structure_from_the_learned_potential": {"lattice_angstrom": [[3.869, 3.869, 0.0], [-11.608, 11.608, 0.0], [-0.707, 1.417, 37.076]], "species": ["Zr", "Zr", "Zr", "Os", "Os", "Os", "Os", "Os", "Zr", "Os", "Zr", "Zr", "Os", "Os", "Os", "Zr", "Zr", "Zr", "Zr", "Zr", "Os", "Zr", "P", "P", "P", "P", "P", "P", "Al", "Al", "Al", "Al", "Al", "Al", "P", "P", "P", "P", "P", "P", "Al", "Al", "Al", "Al", "Al", "Al", "P", "P", "P", "P", "P", "P", "Al", "Al", "Al", "Al", "Al", "Al", "P", "P", "P", "P", "P", "P", "Al", "Al", "Al", "Al", "Al", "Al", "P", "P", "P", "P", "P", "P", "Al", "Al", "Al", "Al", "Al", "Al", "P", "P", "P", "P", "P", "P", "Al", "Al", "Al", "Al", "Al", "Al", "P", "P", "P", "P", "P", "P", "Al", "Al", "Al", "Al", "Al", "Al", "P", "P", "P", "P", "P", "P", "Al", "Al", "Al", "Al", "Al", "P", "P", "Zr", "Al", "P", "P", "P", "P", "Zr", "Os", "Os", "Zr", "Zr", "Zr", "Zr", "Os", "Zr", "Os", "Os", "Os", "Zr", "Os", "Os", "Os", "Os", "Os", "Zr", "Zr", "Zr", "Zr", "Zr", "Zr", "Os", "Zr", "Os", "Zr", "Os", "Zr", "Os", "Zr", "Os", "Zr", "Os", "Zr", "Os", "Zr", "Os", "Zr", "Os", "Zr", "Os", "Zr", "Os", "Zr", "Os"], "cartesian_positions_angstrom": [[-6.671, 10.483, -14.254], [-0.911, 4.523, -14.289], [-9.965, 11.098, -14.248], [0.384, 2.041, -14.275], [-7.973, 13.04, -14.242], [0.953, 6.492, -14.262], [-4.73, 12.403, -14.21], [-2.232, 7.253, -14.216], [2.316, 4.018, -14.189], [-5.396, 7.803, -14.15], [-3.538, 9.821, -14.085], [-4.038, 5.209, -14.033], [-8.272, 10.844, -12.172], [0.573, 4.088, -12.006], [-7.66, 15.407, -11.934], [-9.481, 13.308, -11.936], [-1.05, 6.631, -11.922], [-6.872, 8.333, -11.87], [-1.785, 2.739, -11.839], [-3.887, 7.567, -11.798], [-1.883, 9.455, -11.726], [-6.23, 12.51, -11.781], [-3.324, 5.064, -11.112], [-4.261, 10.014, -10.831], [0.121, 1.843, -10.302], [-7.7, 13.912, -10.082], [0.273, 5.424, -10.093], [-7.916, 9.905, -10.088], [-2.143, 9.64, -9.256], [-5.809, 9.707, -8.939], [-1.905, 5.686, -9.042], [-9.63, 13.576, -8.784], [-1.749, 1.894, -8.743], [-5.859, 13.614, -8.666], [-5.803, 7.662, -7.696], [-1.991, 7.737, -7.729], [-5.796, 11.583, -7.484], [-1.946, 3.885, -7.514], [1.961, 3.859, -7.411], [-9.66, 11.684, -7.393], [-3.82, 11.604, -6.178], [-7.707, 11.606, -6.1], [-3.945, 3.87, -6.204], [-3.878, 7.723, -6.229], [0.014, 0.0, -6.078], [-0.017, 3.884, -6.119], [-7.738, 9.673, -4.788], [-7.738, 13.542, -4.788], [-3.869, 5.804, -4.788], [-3.869, 9.673, -4.788], [0.0, 1.935, -4.788], [0.0, 5.804, -4.788], [-1.935, 9.673, -3.42], [-5.804, 9.673, -3.42], [1.935, 5.804, -3.42], [-1.935, 5.804, -3.42], [-5.804, 13.542, -3.42], [-9.673, 13.542, -3.42], [-5.804, 7.738, -2.052], [-5.804, 11.608, -2.052], [-1.935, 3.869, -2.052], [-1.935, 7.738, -2.052], [-9.673, 11.608, -2.052], [1.935, 3.869, -2.052], [-3.869, 3.869, -0.684], [-3.869, 7.738, -0.684], [0.0, 0.0, -0.684], [0.0, 3.869, -0.684], [-7.738, 7.738, -0.684], [-7.738, 11.608, -0.684], [-3.869, 5.804, 0.684], [-3.869, 9.673, 0.684], [0.0, 1.935, 0.684], [0.0, 5.804, 0.684], [-7.738, 9.673, 0.684], [-7.738, 13.542, 0.684], [1.935, 5.804, 2.052], [-1.935, 5.804, 2.052], [-5.804, 13.542, 2.052], [1.935, 1.935, 2.052], [-5.804, 5.804, 2.052], [-5.804, 9.673, 2.052], [-1.935, 3.869, 3.42], [-1.935, 7.738, 3.42], [-9.673, 11.608, 3.42], [1.935, 3.869, 3.42], [-5.804, 7.738, 3.42], [-5.804, 11.608, 3.42], [0.0, 0.0, 4.788], [0.0, 3.869, 4.788], [-7.738, 7.738, 4.788], [-7.738, 11.608, 4.788], [-3.869, 3.869, 4.788], [-3.869, 7.738, 4.788], [0.045, 1.927, 6.145], [-0.041, 5.803, 6.178], [-7.759, 9.68, 6.165], [-7.676, 13.532, 6.158], [-3.871, 5.826, 6.193], [-3.909, 9.663, 6.168], [-1.918, 1.949, 7.446], [-9.604, 13.481, 7.478], [-5.851, 9.689, 7.533], [-1.97, 9.664, 7.518], [-9.648, 9.67, 7.581], [-1.952, 5.851, 7.623], [2.091, 3.838, 8.774], [-2.026, 3.83, 8.832], [-6.019, 7.726, 8.869], [-5.839, 11.597, 8.974], [-9.601, 11.619, 8.968], [-1.939, 7.844, 9.023], [0.059, 3.724, 9.836], [-4.037, 7.737, 10.032], [-11.563, 11.593, 10.275], [-3.966, 11.538, 10.399], [-7.701, 11.617, 10.415], [-3.51, 5.895, 11.392], [-0.326, 2.015, 11.452], [-2.467, 3.617, 11.454], [-1.521, 8.26, 11.494], [-0.086, 5.162, 11.67], [-4.214, 9.414, 11.739], [-7.443, 13.694, 11.814], [-7.725, 9.615, 11.872], [-10.591, 12.454, 13.446], [-5.878, 9.256, 13.486], [-9.549, 9.904, 13.489], [-4.112, 11.375, 13.518], [-4.797, 6.682, 13.502], [-7.46, 11.688, 13.531], [1.775, 5.186, 13.499], [-0.259, 3.422, 13.502], [-1.568, 6.224, 13.487], [-2.911, 8.742, 13.625], [-8.63, 14.334, 13.743], [-5.787, 11.516, 15.835], [-1.99, 3.791, 15.683], [-3.2, 6.445, 15.828], [-0.01, 5.688, 15.799], [-6.415, 7.071, 15.864], [-9.039, 12.094, 15.863], [-0.636, 1.174, 15.84], [-1.228, 8.35, 15.856], [-7.108, 14.051, 15.923], [-4.476, 9.001, 15.929], [1.262, 3.101, 15.89], [-7.723, 9.583, 15.92], [-4.815, 6.712, 18.226], [-2.874, 8.646, 18.211], [-1.609, 6.038, 18.146], [-3.543, 4.115, 18.144], [-4.169, 11.206, 18.249], [-6.108, 9.276, 18.237], [-10.652, 12.483, 18.185], [-8.713, 14.411, 18.188], [-7.408, 11.826, 18.227], [-9.336, 9.887, 18.227], [1.592, 5.404, 18.143], [-0.35, 3.458, 18.137], [-1.296, 8.31, 20.524], [-3.235, 6.362, 20.526], [-1.934, 3.756, 20.462], [-0.016, 5.709, 20.467], [-4.502, 8.941, 20.609], [-6.435, 7.016, 20.605], [-7.092, 14.124, 20.513], [-9.015, 12.178, 20.514], [-7.716, 9.575, 20.565], [-5.776, 11.515, 20.554], [1.283, 3.156, 20.504], [-0.654, 1.21, 20.48]]}, "structure_relaxed_in_r2scan": {"lattice_angstrom": [[3.869, 3.869, 0.0], [-11.608, 11.608, 0.0], [-0.71, 1.275, 37.132]], "species": ["Zr", "Zr", "Zr", "Os", "Os", "Os", "Os", "Os", "Zr", "Os", "Zr", "Zr", "Os", "Os", "Os", "Zr", "Zr", "Zr", "Zr", "Zr", "Os", "Zr", "P", "P", "P", "P", "P", "P", "Al", "Al", "Al", "Al", "Al", "Al", "P", "P", "P", "P", "P", "P", "Al", "Al", "Al", "Al", "Al", "Al", "P", "P", "P", "P", "P", "P", "Al", "Al", "Al", "Al", "Al", "Al", "P", "P", "P", "P", "P", "P", "Al", "Al", "Al", "Al", "Al", "Al", "P", "P", "P", "P", "P", "P", "Al", "Al", "Al", "Al", "Al", "Al", "P", "P", "P", "P", "P", "P", "Al", "Al", "Al", "Al", "Al", "Al", "P", "P", "P", "P", "P", "P", "Al", "Al", "Al", "Al", "Al", "Al", "P", "P", "P", "P", "P", "P", "Al", "Al", "Al", "Al", "Al", "P", "P", "Zr", "Al", "P", "P", "P", "P", "Zr", "Os", "Os", "Zr", "Zr", "Zr", "Zr", "Os", "Zr", "Os", "Os", "Os", "Zr", "Os", "Os", "Os", "Os", "Os", "Zr", "Zr", "Zr", "Zr", "Zr", "Zr", "Os", "Zr", "Os", "Zr", "Os", "Zr", "Os", "Zr", "Os", "Zr", "Os", "Zr", "Os", "Zr", "Os", "Zr", "Os", "Zr", "Os", "Zr", "Os", "Zr", "Os"], "cartesian_positions_angstrom": [[-6.602, 10.575, -14.23], [-0.952, 4.715, -14.299], [-9.924, 11.226, -14.23], [0.373, 2.169, -14.271], [-7.957, 13.166, -14.255], [0.962, 6.657, -14.293], [-4.673, 12.52, -14.234], [-2.209, 7.329, -14.292], [2.314, 4.146, -14.214], [-5.353, 7.976, -14.228], [-3.452, 9.923, -14.178], [-4.083, 5.358, -14.156], [-8.15, 11.01, -12.109], [0.537, 4.273, -12.104], [-7.681, 15.47, -11.954], [-9.584, 13.482, -11.967], [-0.949, 6.88, -11.945], [-6.866, 8.355, -11.911], [-1.672, 2.812, -11.853], [-3.849, 7.659, -11.847], [-1.869, 9.568, -11.74], [-6.217, 12.753, -11.898], [-3.229, 5.208, -11.08], [-4.21, 10.049, -10.762], [0.081, 1.748, -10.233], [-7.748, 13.894, -10.11], [0.276, 5.565, -10.122], [-7.912, 9.836, -10.086], [-2.136, 9.668, -9.26], [-5.795, 9.716, -8.949], [-1.901, 5.694, -9.052], [-9.654, 13.567, -8.778], [-1.779, 1.914, -8.722], [-5.885, 13.588, -8.701], [-5.791, 7.685, -7.685], [-1.976, 7.744, -7.733], [-5.799, 11.584, -7.482], [-1.932, 3.903, -7.494], [1.943, 3.86, -7.409], [-9.66, 11.657, -7.411], [-3.811, 11.606, -6.189], [-7.709, 11.602, -6.11], [-3.942, 3.87, -6.212], [-3.867, 7.723, -6.238], [0.012, -0.0, -6.094], [-0.022, 3.884, -6.114], [-7.738, 9.673, -4.788], [-7.738, 13.542, -4.788], [-3.869, 5.804, -4.788], [-3.869, 9.673, -4.788], [0.0, 1.935, -4.788], [0.0, 5.804, -4.788], [-1.935, 9.673, -3.42], [-5.804, 9.673, -3.42], [1.935, 5.804, -3.42], [-1.935, 5.804, -3.42], [-5.804, 13.542, -3.42], [-9.673, 13.542, -3.42], [-5.804, 7.738, -2.052], [-5.804, 11.608, -2.052], [-1.935, 3.869, -2.052], [-1.935, 7.738, -2.052], [-9.673, 11.608, -2.052], [1.935, 3.869, -2.052], [-3.869, 3.869, -0.684], [-3.869, 7.738, -0.684], [0.0, 0.0, -0.684], [0.0, 3.869, -0.684], [-7.738, 7.738, -0.684], [-7.738, 11.608, -0.684], [-3.869, 5.804, 0.684], [-3.869, 9.673, 0.684], [0.0, 1.935, 0.684], [0.0, 5.804, 0.684], [-7.738, 9.673, 0.684], [-7.738, 13.542, 0.684], [1.935, 5.804, 2.052], [-1.935, 5.804, 2.052], [-5.804, 13.542, 2.052], [1.935, 1.935, 2.052], [-5.804, 5.804, 2.052], [-5.804, 9.673, 2.052], [-1.935, 3.869, 3.42], [-1.935, 7.738, 3.42], [-9.673, 11.608, 3.42], [1.935, 3.869, 3.42], [-5.804, 7.738, 3.42], [-5.804, 11.608, 3.42], [0.0, 0.0, 4.788], [0.0, 3.869, 4.788], [-7.738, 7.738, 4.788], [-7.738, 11.608, 4.788], [-3.869, 3.869, 4.788], [-3.869, 7.738, 4.788], [0.032, 1.925, 6.138], [-0.036, 5.808, 6.171], [-7.763, 9.68, 6.162], [-7.685, 13.529, 6.149], [-3.861, 5.825, 6.182], [-3.902, 9.67, 6.155], [-1.924, 1.944, 7.466], [-9.618, 13.473, 7.475], [-5.844, 9.706, 7.526], [-1.963, 9.668, 7.511], [-9.66, 9.664, 7.584], [-1.947, 5.855, 7.629], [2.086, 3.823, 8.764], [-1.985, 3.838, 8.83], [-5.997, 7.744, 8.841], [-5.84, 11.598, 8.975], [-9.629, 11.61, 8.958], [-1.941, 7.85, 8.998], [0.082, 3.687, 9.881], [-4.028, 7.776, 10.016], [-11.59, 11.558, 10.275], [-3.928, 11.572, 10.365], [-7.738, 11.589, 10.392], [-3.524, 5.926, 11.378], [-0.389, 1.973, 11.449], [-2.519, 3.621, 11.448], [-1.485, 8.246, 11.442], [-0.156, 5.175, 11.653], [-4.167, 9.474, 11.687], [-7.492, 13.639, 11.781], [-7.72, 9.615, 11.861], [-10.586, 12.466, 13.463], [-5.808, 9.254, 13.433], [-9.595, 9.904, 13.456], [-4.074, 11.404, 13.489], [-4.804, 6.693, 13.507], [-7.464, 11.659, 13.506], [1.74, 5.174, 13.477], [-0.239, 3.364, 13.509], [-1.591, 6.178, 13.465], [-2.895, 8.742, 13.573], [-8.621, 14.353, 13.719], [-5.775, 11.522, 15.819], [-1.962, 3.777, 15.672], [-3.204, 6.409, 15.811], [0.004, 5.695, 15.765], [-6.411, 7.057, 15.851], [-9.026, 12.111, 15.867], [-0.631, 1.156, 15.855], [-1.214, 8.31, 15.809], [-7.089, 14.063, 15.909], [-4.467, 8.991, 15.892], [1.268, 3.087, 15.878], [-7.714, 9.589, 15.868], [-4.808, 6.686, 18.187], [-2.865, 8.618, 18.194], [-1.597, 6.013, 18.141], [-3.533, 4.088, 18.15], [-4.158, 11.204, 18.217], [-6.1, 9.274, 18.217], [-10.638, 12.478, 18.22], [-8.698, 14.409, 18.221], [-7.393, 11.841, 18.216], [-9.311, 9.899, 18.23], [1.611, 5.385, 18.15], [-0.332, 3.442, 18.161], [-1.279, 8.282, 20.504], [-3.229, 6.346, 20.505], [-1.928, 3.749, 20.504], [-0.015, 5.693, 20.496], [-4.491, 8.93, 20.563], [-6.426, 7.006, 20.568], [-7.074, 14.109, 20.563], [-8.989, 12.173, 20.545], [-7.7, 9.585, 20.566], [-5.756, 11.516, 20.548], [1.292, 3.147, 20.556], [-0.642, 1.196, 20.53]]}}, {"contact_face": "(110)", "contact_strains_percent": [2.4, -3.5], "area_angstrom2": 89.8, "formula": "Al48Os34P54Zr39", "electron_barrier_eV": 0.48, "hole_barrier_eV": 1.78, "interface_energy_J_per_m2": 1.04, "rough_electron_barriers_at_the_semiconductors_upper_and_lower_faces_from_the_field_in_its_middle_eV": [0.35, 0.6], "depth_of_the_deepest_atom_whose_bonding_differs_from_the_bulks_angstrom": 4.0, "k_mesh": [4, 2, 1], "largest_force_eV_per_angstrom": 0.101, "relaxation_settled": true, "thickest_mixed_layer_angstrom": 0.3, "contact_atoms": 73, "contact_atoms_over_3.6_angstrom_from_the_semiconductors": 48, "structure_from_the_learned_potential": {"lattice_angstrom": [[7.738, 0.0, 0.0], [0.0, 11.608, 0.0], [-2.001, 0.417, 37.823]], "species": ["Zr", "Zr", "Zr", "Zr", "Zr", "Os", "Zr", "Os", "Os", "Os", "Os", "Os", "Os", "Os", "Os", "Os", "Os", "Os", "Zr", "Zr", "Zr", "Zr", "Zr", "Zr", "P", "P", "P", "P", "P", "Zr", "Zr", "P", "Al", "Al", "Al", "Al", "Al", "Al", "P", "P", "P", "P", "P", "P", "Al", "Al", "Al", "Al", "Al", "Al", "P", "P", "P", "P", "P", "P", "Al", "Al", "Al", "Al", "Al", "Al", "P", "P", "P", "P", "P", "P", "Al", "Al", "Al", "Al", "Al", "Al", "P", "P", "P", "P", "P", "P", "Al", "Al", "Al", "Al", "Al", "Al", "P", "P", "P", "P", "P", "P", "Al", "Al", "Al", "Al", "Al", "Al", "P", "P", "P", "P", "P", "P", "Al", "Al", "Al", "Al", "Al", "Al", "P", "P", "P", "P", "P", "P", "Al", "Al", "Al", "Al", "Al", "Al", "P", "P", "P", "P", "Zr", "P", "P", "Zr", "Zr", "Os", "Zr", "Zr", "Zr", "Os", "Os", "Os", "Zr", "Os", "Os", "Os", "Zr", "Os", "Zr", "Zr", "Os", "Zr", "Os", "Zr", "Zr", "Zr", "Zr", "Zr", "Zr", "Zr", "Zr", "Os", "Os", "Os", "Os", "Os", "Os", "Zr", "Zr", "Zr", "Zr", "Zr", "Zr", "Os", "Os", "Os", "Os", "Os", "Os"], "cartesian_positions_angstrom": [[0.116, 5.727, -14.835], [5.268, 7.652, -14.873], [2.695, 3.8, -14.821], [0.113, 11.563, -14.81], [2.68, 9.605, -14.767], [5.257, 10.593, -14.814], [5.271, 1.882, -14.724], [5.279, 4.751, -14.792], [2.692, 6.722, -14.8], [2.692, 0.906, -14.77], [0.113, 8.611, -14.803], [0.104, 2.826, -14.737], [6.633, 6.659, -12.606], [1.38, 4.829, -12.673], [6.542, 0.846, -12.479], [1.363, 10.586, -12.598], [3.993, 8.621, -12.561], [3.946, 2.921, -12.498], [6.549, 9.619, -12.636], [4.037, 5.803, -12.483], [1.398, 1.801, -12.429], [3.936, 11.538, -12.269], [1.408, 7.68, -12.228], [6.589, 3.787, -12.216], [0.026, 5.727, -10.515], [7.349, 1.882, -10.357], [0.422, 9.68, -10.505], [4.153, 9.689, -10.399], [3.649, 1.829, -10.366], [2.404, 4.154, -10.417], [5.911, 7.797, -10.274], [3.893, 6.106, -9.844], [6.191, 11.13, -10.132], [1.639, 1.746, -9.003], [5.535, 1.995, -8.828], [2.194, 9.734, -8.972], [1.735, 6.146, -8.706], [5.869, 5.642, -8.591], [1.819, 3.885, -7.633], [5.917, 7.763, -7.548], [5.803, -0.048, -7.694], [1.94, 11.598, -7.529], [5.734, 3.758, -7.35], [1.972, 7.965, -7.384], [3.916, -0.012, -6.202], [3.734, 3.868, -6.123], [3.996, 7.738, -6.162], [-0.05, -0.013, -6.206], [-0.016, 3.855, -6.11], [-0.003, 7.766, -6.113], [3.869, 1.935, -4.788], [3.869, 5.804, -4.788], [3.869, 9.673, -4.788], [0.0, 1.935, -4.788], [0.0, 5.804, -4.788], [0.0, 9.673, -4.788], [5.804, 9.673, -3.42], [5.804, 1.935, -3.42], [5.804, 5.804, -3.42], [1.935, 9.673, -3.42], [1.935, 1.935, -3.42], [1.935, 5.804, -3.42], [5.804, 11.608, -2.052], [5.804, 3.869, -2.052], [5.804, 7.738, -2.052], [1.935, 11.608, -2.052], [1.935, 3.869, -2.052], [1.935, 7.738, -2.052], [0.0, 7.738, -0.684], [0.0, 0.0, -0.684], [0.0, 3.869, -0.684], [3.869, 7.738, -0.684], [3.869, 0.0, -0.684], [3.869, 3.869, -0.684], [0.0, 9.673, 0.684], [0.0, 1.935, 0.684], [0.0, 5.804, 0.684], [3.869, 9.673, 0.684], [3.869, 1.935, 0.684], [3.869, 5.804, 0.684], [1.935, 5.804, 2.052], [1.935, 9.673, 2.052], [1.935, 1.935, 2.052], [5.804, 5.804, 2.052], [5.804, 9.673, 2.052], [5.804, 1.935, 2.052], [1.935, 7.738, 3.42], [1.935, 11.608, 3.42], [1.935, 3.869, 3.42], [5.804, 7.738, 3.42], [5.804, 11.608, 3.42], [5.804, 3.869, 3.42], [3.869, 3.869, 4.788], [3.869, 7.738, 4.788], [3.869, 0.0, 4.788], [7.738, 3.869, 4.788], [7.738, 7.738, 4.788], [7.738, 0.0, 4.788], [3.857, 5.804, 6.189], [3.838, 9.66, 6.157], [3.842, 1.946, 6.159], [7.737, 5.816, 6.195], [7.759, 9.65, 6.152], [7.782, 1.948, 6.164], [5.809, 2.07, 7.433], [5.801, 9.54, 7.441], [1.924, 9.622, 7.558], [5.792, 5.825, 7.557], [1.95, 1.955, 7.59], [1.93, 5.803, 7.588], [5.847, 11.606, 8.551], [1.929, 11.56, 8.957], [5.831, 3.903, 8.935], [1.948, 3.867, 8.994], [1.913, 7.748, 8.999], [5.731, 7.736, 8.989], [4.14, 11.535, 10.05], [7.47, 0.019, 10.159], [3.917, 3.933, 10.338], [7.684, 7.737, 10.345], [-0.005, 3.883, 10.359], [3.816, 7.788, 10.447], [4.113, 1.824, 11.418], [7.465, 9.735, 11.632], [7.618, 1.859, 11.725], [0.068, 5.818, 11.728], [1.983, 0.153, 11.82], [4.004, 5.832, 11.831], [4.125, 9.857, 11.864], [5.853, 0.443, 13.344], [5.972, 6.37, 13.553], [5.742, 9.191, 13.628], [3.211, 7.975, 13.613], [0.678, 4.126, 13.635], [3.328, 2.349, 13.797], [0.785, 1.25, 13.908], [3.242, 10.885, 13.921], [3.163, 5.056, 13.886], [0.672, 9.969, 13.998], [4.56, 7.157, 15.923], [7.133, 5.2, 15.978], [4.566, 1.284, 16.0], [7.077, 2.288, 15.97], [7.14, 11.02, 16.064], [4.596, 10.007, 16.036], [4.602, 4.259, 15.978], [1.953, 3.237, 16.068], [1.919, 6.143, 15.983], [2.007, 9.037, 16.116], [7.153, 8.072, 16.054], [2.003, 0.368, 16.2], [3.275, 2.321, 18.391], [3.267, 8.07, 18.348], [0.676, 4.217, 18.338], [5.847, 0.366, 18.352], [0.689, 10.02, 18.423], [5.844, 6.15, 18.352], [5.845, 3.253, 18.345], [5.854, 9.047, 18.357], [3.27, 5.196, 18.32], [0.672, 1.332, 18.396], [3.281, 10.988, 18.41], [0.68, 7.112, 18.374], [1.984, 0.367, 20.739], [1.973, 6.142, 20.674], [7.137, 2.288, 20.688], [4.561, 10.032, 20.671], [7.141, 8.086, 20.704], [4.554, 4.21, 20.713], [4.559, 1.333, 20.696], [4.558, 7.103, 20.659], [1.981, 3.255, 20.681], [7.137, 10.993, 20.691], [1.981, 9.056, 20.683], [7.129, 5.179, 20.676]]}, "structure_relaxed_in_r2scan": {"lattice_angstrom": [[7.738, 0.0, 0.0], [0.0, 11.608, 0.0], [-1.981, 0.424, 37.876]], "species": ["Zr", "Zr", "Zr", "Zr", "Zr", "Os", "Zr", "Os", "Os", "Os", "Os", "Os", "Os", "Os", "Os", "Os", "Os", "Os", "Zr", "Zr", "Zr", "Zr", "Zr", "Zr", "P", "P", "P", "P", "P", "Zr", "Zr", "P", "Al", "Al", "Al", "Al", "Al", "Al", "P", "P", "P", "P", "P", "P", "Al", "Al", "Al", "Al", "Al", "Al", "P", "P", "P", "P", "P", "P", "Al", "Al", "Al", "Al", "Al", "Al", "P", "P", "P", "P", "P", "P", "Al", "Al", "Al", "Al", "Al", "Al", "P", "P", "P", "P", "P", "P", "Al", "Al", "Al", "Al", "Al", "Al", "P", "P", "P", "P", "P", "P", "Al", "Al", "Al", "Al", "Al", "Al", "P", "P", "P", "P", "P", "P", "Al", "Al", "Al", "Al", "Al", "Al", "P", "P", "P", "P", "P", "P", "Al", "Al", "Al", "Al", "Al", "Al", "P", "P", "P", "P", "Zr", "P", "P", "Zr", "Zr", "Os", "Zr", "Zr", "Zr", "Os", "Os", "Os", "Zr", "Os", "Os", "Os", "Zr", "Os", "Zr", "Zr", "Os", "Zr", "Os", "Zr", "Zr", "Zr", "Zr", "Zr", "Zr", "Zr", "Zr", "Os", "Os", "Os", "Os", "Os", "Os", "Zr", "Zr", "Zr", "Zr", "Zr", "Zr", "Os", "Os", "Os", "Os", "Os", "Os"], "cartesian_positions_angstrom": [[0.099, 5.736, -14.877], [5.244, 7.66, -14.904], [2.697, 3.81, -14.864], [0.103, 11.566, -14.845], [2.671, 9.613, -14.789], [5.247, 10.609, -14.852], [5.268, 1.887, -14.739], [5.268, 4.757, -14.834], [2.681, 6.727, -14.852], [2.687, 0.906, -14.823], [0.097, 8.608, -14.851], [0.1, 2.844, -14.806], [6.605, 6.642, -12.64], [1.395, 4.847, -12.703], [6.553, 0.81, -12.496], [1.372, 10.653, -12.632], [3.97, 8.6, -12.595], [3.96, 2.953, -12.533], [6.53, 9.614, -12.664], [4.016, 5.801, -12.475], [1.409, 1.82, -12.513], [3.933, 11.548, -12.294], [1.377, 7.684, -12.301], [6.598, 3.816, -12.247], [-0.014, 5.722, -10.556], [7.377, 1.917, -10.389], [0.435, 9.639, -10.546], [4.152, 9.68, -10.421], [3.675, 1.84, -10.395], [2.298, 4.108, -10.421], [5.899, 7.764, -10.306], [3.884, 6.013, -9.828], [6.202, 11.095, -10.118], [1.671, 1.686, -9.012], [5.557, 2.046, -8.866], [2.188, 9.704, -8.991], [1.778, 6.098, -8.678], [5.822, 5.708, -8.525], [1.84, 3.841, -7.629], [5.879, 7.844, -7.548], [5.812, 0.0, -7.704], [1.944, 11.556, -7.524], [5.766, 3.778, -7.354], [1.946, 7.947, -7.388], [3.928, -0.009, -6.216], [3.755, 3.866, -6.143], [3.976, 7.743, -6.174], [-0.05, -0.011, -6.219], [0.009, 3.852, -6.118], [-0.035, 7.767, -6.129], [3.869, 1.935, -4.788], [3.869, 5.804, -4.788], [3.869, 9.673, -4.788], [0.0, 1.935, -4.788], [0.0, 5.804, -4.788], [0.0, 9.673, -4.788], [5.804, 9.673, -3.42], [5.804, 1.935, -3.42], [5.804, 5.804, -3.42], [1.935, 9.673, -3.42], [1.935, 1.935, -3.42], [1.935, 5.804, -3.42], [5.804, 11.608, -2.052], [5.804, 3.869, -2.052], [5.804, 7.738, -2.052], [1.935, 11.608, -2.052], [1.935, 3.869, -2.052], [1.935, 7.738, -2.052], [0.0, 7.738, -0.684], [0.0, 0.0, -0.684], [0.0, 3.869, -0.684], [3.869, 7.738, -0.684], [3.869, 0.0, -0.684], [3.869, 3.869, -0.684], [0.0, 9.673, 0.684], [0.0, 1.935, 0.684], [0.0, 5.804, 0.684], [3.869, 9.673, 0.684], [3.869, 1.935, 0.684], [3.869, 5.804, 0.684], [1.935, 5.804, 2.052], [1.935, 9.673, 2.052], [1.935, 1.935, 2.052], [5.804, 5.804, 2.052], [5.804, 9.673, 2.052], [5.804, 1.935, 2.052], [1.935, 7.738, 3.42], [1.935, 11.608, 3.42], [1.935, 3.869, 3.42], [5.804, 7.738, 3.42], [5.804, 11.608, 3.42], [5.804, 3.869, 3.42], [3.869, 3.869, 4.788], [3.869, 7.738, 4.788], [3.869, 0.0, 4.788], [7.738, 3.869, 4.788], [7.738, 7.738, 4.788], [7.738, 0.0, 4.788], [3.858, 5.801, 6.181], [3.844, 9.66, 6.152], [3.837, 1.946, 6.156], [7.742, 5.813, 6.187], [7.77, 9.651, 6.148], [7.781, 1.949, 6.16], [5.806, 2.065, 7.441], [5.809, 9.537, 7.445], [1.936, 9.613, 7.57], [5.795, 5.814, 7.559], [1.945, 1.956, 7.606], [1.934, 5.794, 7.593], [5.859, 11.602, 8.553], [1.929, 11.56, 8.951], [5.816, 3.894, 8.936], [1.941, 3.87, 9.006], [1.936, 7.73, 8.998], [5.744, 7.729, 8.973], [4.13, 11.56, 10.02], [7.469, -0.009, 10.169], [3.907, 3.928, 10.372], [7.693, 7.712, 10.334], [-0.02, 3.879, 10.371], [3.847, 7.783, 10.456], [4.129, 1.82, 11.436], [7.446, 9.693, 11.612], [7.596, 1.831, 11.752], [0.046, 5.811, 11.721], [1.99, 0.14, 11.798], [4.016, 5.84, 11.859], [4.084, 9.868, 11.853], [5.845, 0.542, 13.468], [5.992, 6.474, 13.568], [5.71, 9.169, 13.582], [3.195, 7.983, 13.582], [0.602, 4.123, 13.66], [3.24, 2.319, 13.779], [0.744, 1.242, 13.898], [3.211, 10.868, 13.902], [3.078, 4.98, 13.86], [0.627, 9.985, 13.969], [4.566, 7.192, 15.932], [7.131, 5.202, 15.987], [4.564, 1.305, 16.012], [7.082, 2.293, 16.017], [7.126, 11.03, 16.094], [4.591, 10.023, 16.043], [4.583, 4.252, 15.944], [1.94, 3.228, 16.09], [1.942, 6.142, 15.96], [1.997, 9.028, 16.09], [7.154, 8.074, 16.066], [2.002, 0.362, 16.199], [3.285, 2.323, 18.387], [3.274, 8.082, 18.351], [0.685, 4.229, 18.344], [5.851, 0.37, 18.387], [0.693, 10.027, 18.408], [5.844, 6.153, 18.344], [5.844, 3.274, 18.366], [5.854, 9.056, 18.377], [3.273, 5.203, 18.316], [0.679, 1.34, 18.415], [3.288, 10.996, 18.418], [0.685, 7.131, 18.369], [1.986, 0.374, 20.751], [1.978, 6.155, 20.695], [7.138, 2.306, 20.717], [4.572, 10.038, 20.708], [7.153, 8.096, 20.714], [4.559, 4.221, 20.724], [4.564, 1.34, 20.711], [4.568, 7.119, 20.659], [1.988, 3.265, 20.69], [7.144, 11.001, 20.704], [1.989, 9.071, 20.696], [7.137, 5.193, 20.675]]}}], "notes_on_the_results": {"notes": ["in cells 1, 2, 3 and 4 the two interfaces together are rich in the semiconductor's anions, as the search could choose among a face's endings and add atoms; a real contact with fewer to draw on could have another barrier", "the chemical potentials given are in the middle of the range that the two crystals allow; the search could add or remove atoms at those, as if from a reservoir, and the interface energy includes what that gained; had the two crystals been their only source, with pure elements left over, the same cells would give about 1.6 J/m², or less if those elements reacted in turn", "in 2 of its 4 cells the two crystals have mixed, so the interface isn't abrupt: the barrier there is that of the mixed layer found, and not of the contact's own crystal and face, and the interface energy includes the heat of that reaction, as far as this thin cell and short search let it go"]}, "run_times": ["structure search with the learned potential PET-MAD, 6 runs (115 to 175 atoms): 492 to 941 s each on 16 vCPUs (AMD EPYC).", "r²SCAN relaxation in our DFT code, 4 runs (115 to 175 atoms): 175 to 315 s each on 16 vCPUs (AMD EPYC, Intel Xeon).", "r²SCAN single point in our DFT code (170 atoms): 465 s on 16 vCPUs (AMD EPYC).", "r²SCAN single point in our DFT code, 3 runs (115 to 175 atoms): 88 to 174 s each on 16 vCPUs (AMD EPYC)."]}